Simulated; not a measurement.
{"formula": "Zr2WO4(PO4)2", "space_group": "Pbcn", "property": "point defect", "of": {"defect": "F on O's site", "site": ["O", "8d", 0.0279, 0.1698, 0.4168]}, "method": {"name": "r²SCAN supercell at one k-point, searched from several starting structures in PBEsol, corrected for its size, and set against HSE06's band edges", "program": "VASP 6.6.1, with our DFT code for the band edges and the permittivity, and pydefect 0.10.1 for the correction"}, "notes": ["Only the nearest neighbours are listed, so longer bonds may be left out. In such a compound of W, HSE06's gap may be too wide as well as too narrow, and the levels' depths err with it. The edges' error also passes into the formation energies of charged states, and of those with a shallow or localised carrier.", "The remaining notes are on the crystal's structure and ground state.", "In a wide-gap oxide of Ti, V, Nb, Ta, Mo or W, the gap in r²SCAN is typically 0 to 15% below the measured edge of absorption, by our tests."], "caution": "Some of these results are doubtful; see the notes after them.", "structure": {"cell": {"a": 12.385, "b": 9.23, "c": 9.407}, "sites": [["Zr", "8d", 0.1307, 0.226, 0.0479], ["W", "4c", 0, 0.5384, 0.25], ["P", "8d", 0.1433, 0.1169, 0.3947], ["O", "8d", 0.0279, 0.1698, 0.4168], ["O", "8d", 0.0701, 0.3503, 0.8727], ["O", "8d", 0.0939, 0.4263, 0.1602], ["O", "8d", 0.1517, 0.0449, 0.9289], ["O", "8d", 0.1764, 0.1412, 0.239], ["O", "8d", 0.2192, 0.2008, 0.4935]], "relaxed_in": "r²SCAN", "starting_structure": "a calculated one from the Materials Project"}, "values": {"host_band_gap_eV": 5.28, "stable_charges": [1, 0, -1], "further_charges_may_be_stable": true, "transition_levels": [{"charges": "+1/0", "above_valence_band_eV": 3.88, "below_conduction_band_eV": 1.39, "kind": "electron localised at the defect"}, {"charges": "0/-1", "above_valence_band_eV": null, "below_conduction_band_eV": null}], "formation_energy_with_fermi_level_at_valence_band_top_eV": {"+1": -2.15, "0": 1.73, "-1": 6.61}, "formation_energy_with_fermi_level_in_mid_gap_eV": 0.48, "growth_for_these_energies": {"favours_the_defect": "most", "chemical_potentials_from_elements_at_0_K_eV": {"F": -3.33, "O": -2.29}, "in_equilibrium_with": ["solid WO₃ from the Materials Project", "solid Zr₂O(PO₄)₂ from the Materials Project", "solid ZrF₄ from the Materials Project", "solid W₉O₂₆ (structure by analogy)", "solid W₇O₁₇(PO₄)₂ from the Materials Project"]}, "unpaired_electrons": {"+1": 0, "0": 1, "-1": 0}, "capture_of_a_carrier": {"charge_before": 0, "captures": "hole", "zero_phonon_line_eV": 3.88, "relaxation_energy_eV": 1.19, "mean_phonon_energy_meV": 93, "huang_rhys_factor": 12.8, "classical_barrier_to_nonradiative_capture_eV": 1.52, "emission_peak_if_radiative_eV": 2.69, "emission_width_at_300_K_eV": 0.8}}, "ground_state": {"method": "r²SCAN", "program": "our DFT code", "energy_above_hull_meV_per_atom": 5, "magnetic_order": "none"}, "notes_on_the_results": {"notes": ["Charges from +1 to −3 were calculated, in a supercell of 68 atoms whose images lie 9.2 Å apart. There, at one mean-value k-point, away from Γ, VASP relaxed 19 defect structures with PBEsol, and then, with r²SCAN, the best at each charge that the defect held. A relaxation stops, often at its first step in the second functional, once it is predicted to gain under 4 meV more in the first or 8 meV in the second, and that gain is counted. One that runs out of steps may have up to 50 meV left. The size correction (after Kumagai and Oba) uses a static permittivity of 8.0 to 9.4 by axis. Of three sites it is on the one that is lowest at a charge of +1, by 0.09 and 0.41 eV in PBEsol. Its other charges were started only there, and on another site its levels may differ. Of the six sites that O has, only three were calculated.", "Aligned by the mean electrostatic potential, HSE06's valence-band top lies 0.78 eV below r²SCAN's, and its conduction-band bottom 0.36 eV above r²SCAN's, whose gap is 4.14 eV with the supercell's settings. These values leave out spin–orbit coupling, which narrows the ground state's gap by 0.02 eV. Unless it is said below, a deep level stays put while those edges move, so its depth changes by that edge's shift.", "At the level (+1/0) the electron is localised on a single W (one with 4 O neighbours). Its energy is taken from the orbital that it fills, in the distorted cell with that orbital empty, since r²SCAN would spread it out, and moves with the conduction-band bottom from r²SCAN to HSE06. The level (0/−1) isn't settled, since if the localised electron comes out too deep, it comes out too near the conduction band. The crossing (+1/−1) doesn't depend on that, and lies 4.38 eV above the valence-band top.", "At a charge of +1, it has 1 P at 1.61 Å and 1 Zr at 2.36 Å, where O had 1 P at 1.53 Å and 1 Zr at 2.06 Å. At a charge of −1, it has 1 Zr at 1.94 Å, where O had 1 P at 1.53 Å and 1 Zr at 2.06 Å (of which 1 P is now 3.27 Å away), and lies 0.3 Å off the site, and one P atom has moved 1.6 Å away from the defect's site. At a charge of −2, with one unpaired electron and 57% of the atoms' spin on one W, it has 1 Zr at 1.95 Å, where O had 1 P at 1.53 Å and 1 Zr at 2.06 Å (of which 1 P is now 3.27 Å away), and one P atom has moved 1.6 Å away from the defect's site. At a charge of 0 the defect has the localised electron. 65% of its orbital is on one W. The W's 4 bonds to O, of 1.78 Å, lengthen by 0.05 Å.", "These energies put the crystal 5 meV per atom above its competing phases of other formulas, which is within the functional's error, so it is taken as level with them, which narrows the chemical potentials' range or fixes them.", "At a charge of 0 the defect can capture a hole from the valence-band top, which frees 3.88 eV. The atoms then move, by 2.0 amu^½ Å in mass-weighted distance, and give 1.19 eV to phonons, so the emission peaks at 2.69 eV. Of that relaxation, 0.37 eV is the correction for the cell's size, mostly for the ions' polarisation beyond it. The motion and its forces are only those within the cell. By the forces that set off that motion, the phonons' mean energy is 93 meV, and so the Huang–Rhys factor is 13. That makes the band 0.78 eV wide at half its height in the cold, and 0.80 eV at 300 K. The two states' parabolas cross 1.5 eV up, which is the classical barrier to capture without light. Any error in HSE06's gap passes into these energies. Stiff modes rule the phonons' mean energy, so the Huang–Rhys factor is a lower bound. The hole is taken from its band's edge, though by this method it first traps itself in this crystal, by 0.88 eV, which would lower the zero-phonon line by as much. In our tests in GaN, this method's emission peaks were 0.15 to 0.9 eV too low.", "A charge more negative than −1 would be unusual for this defect, and isn't counted. Its last electrons may be trapped on the host's atoms beside it. By this method an electron also traps itself in the perfect crystal, by 0.84 eV, so no more than the rest of its depth binds it to the defect. Whether a charge more negative than −1 is stable isn't known, since that turns on an energy that this method can't give.", "These numbers aren't settled, and are only for information. With the Fermi level at the valence-band top, the formation energy came out at 11.77 eV at a charge of −2. Counted from the valence-band top, the runs put the level (0/−1) at 4.88 eV and the level (−1/−2) at 5.16 eV.", "F₂ and O₂ are taken as no richer than at 1000 K and 1 bar, and all else is at 0 K. With the Fermi level less than 2.15 eV above the valence-band top its energy is below zero, so it would form until it had pushed the Fermi level back."], "on_the_method": {"known_error": "Twenty donors' levels were 0.15 eV from measured ones on average, but the seven deeper than 0.1 eV were 0.4 off and the worst 1.4; formation energies were 0.5 eV off for Schottky and Frenkel pairs, nearly all in halides, and a like calculation of neutral oxygen vacancies was 0.8 eV off."}}, "run_times": {"this_property": ["Our DFT code, HSE06 single point with band energies (68 atoms, 4 k-points, bands at 3 k-points): 6.5 min on 32 vCPUs (AMD EPYC).", "Our DFT code, r²SCAN single point with band energies (68 atoms, 24 k-points, bands at 4 k-points): 24 s on 16 vCPUs (AMD EPYC).", "Our DFT code, r²SCAN DFPT Γ-point phonons, permittivity and Born charges with their ground state (68 atoms, 8 k-points, further k-points of its own for the field's response): 4.9 min on 16 vCPUs (AMD EPYC).", "pydefect, finite-size charge corrections, 23 runs: 2 to 6 s each on 4 vCPUs (AMD EPYC), summing to 62 s.", "Its runs, timed or not, include those on the perfect crystal, and any on an element, but not those behind its hull of competing phases."]}}